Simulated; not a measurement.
{"property": "migration barrier of a dopant or an impurity", "host": "ZrO2", "host_structure": "monoclinic", "guest": "F", "defect": "interstitial F", "charge": -1, "unpaired_electrons": 0, "choice_of_charge": "A rough first look in r²SCAN tried the charges +1 and −1. This one was taken as the lowest of those over part of the gap. It needn't be the stable one at a given Fermi level.", "definition": "The highest point of the lowest path that was found on which the guest can travel without end in at least one direction, counted from the defect's lowest form (a form is a relaxed local minimum), at a fixed charge and spin. As for diffusion in equilibrium, the path needn't pass through that form, though a guest that starts there has to get out of it first. The guest may take a host atom's site while that atom stays beside it (within 3.3 Å for the lowest form, unless the path has a lower one, and about 4.7 Å on the way, or 0.3 Å more in the larger cell). It leaves out the energy to form the defect, and any trapping at others.", "method": "Plane-wave PAW DFT in our DFT code, on the host's r²SCAN lattice, with the supercell fixed and all atoms free. Forms were relaxed from many starts and joined by climbing-image elastic bands, in r²SCAN at 420 eV, in 96 sites with one mean-value k-point. The search then went on from its low forms and hops in 240 sites with the Γ point. In all it took 184 relaxations and 122 bands in r²SCAN. r²SCAN's barrier is from single points on the deciding structures, at 520 eV with one mean-value k-point. HSE06's adds to each of those the change from r²SCAN to HSE06 in the 96-site cell, where both relaxed the forms and the bands. HSE06 had no search of its own. The barrier has no spin polarisation. Single points at 420 eV, with the searches' k-points, then tested the lowest form and the highest saddle against r²SCAN's triplet and, if that lay under 2.5 eV above, against a start with opposite spins. Warnings about magnetism can come from those. A charged cell has a uniform background, and no correction, which would nearly cancel in a barrier. There is no zero-point, thermal, spin–orbit or added dispersion term.", "known_errors": "Against measured barriers of interstitials, r²SCAN missed 13 in covalent semiconductors, mostly silicon, by 0.11 eV on average (at worst 0.75 too low); 5 of H, Li and He in TiO₂, SnO₂ and In₂O₃ by 0.42 eV on average (at worst 1.15 too low); and 10 loosely measured ones, most in nitrides, by 0.43 eV on average (at worst 1.15 too low). HSE06 did about as well. None was of a halogen or in HfO₂, ZrO₂ or Al₂O₃, and a measured barrier can include trapping or be along a harder direction. The search can miss a lower form or path. A second one, with other random starts and twice the effort, moved 3 of 97 barriers by over 0.1 eV. VASP, on the same structures, came within 0.02 eV of 18 r²SCAN barriers of closed-shell defects in hosts with a gap, on average, and 0.11 at worst.", "doubts": ["Some of these results are doubtful; see the notes after them."], "migration_barrier_eV": {"r2SCAN": 1.44, "HSE06": 1.28}, "r2SCAN_barrier_is_for_travel": "within the (1 0 0) plane", "directions": {"about": "These are r²SCAN's as relaxed, and those by extent count from form A. Directions and planes are in the conventional cell, and stand for their equivalents, which together may span more dimensions than one path does. All but the lowest had a lighter search, and so are upper bounds.", "r2SCAN_barriers_by_extent_of_travel_eV": {"within the (1 0 0) plane": 1.45, "in all three dimensions": 2.29}}, "path": {"about": "Structures and energies here are r²SCAN's as relaxed, before the final single points, and energies count from form A. A letter stands for all of a form's copies by symmetry, and a hop may be taken either way. Up to five of the lowest forms are listed, with those on the path. Other atoms than those named may lie well off their sites.", "forms": {"A": {"r2SCAN_energy_eV": 0.0, "is": "F between the sites. Nearest to the guest are 3 Zr at 2.17 to 2.44 Å and 6 O at 2.28 to 2.60 Å."}, "B": {"r2SCAN_energy_eV": 0.32, "is": "F between the sites, with a displaced O atom 2.3 Å from it. Nearest to the guest are 3 Zr at 2.18 to 2.40 Å, 2 O at 2.31 to 2.32 Å, 3 O at 2.52 to 2.67 Å and 1 Zr at 2.64 Å."}, "C": {"r2SCAN_energy_eV": 0.74, "is": "F 0.3 Å from a site of O, with a displaced O atom 2.5 Å from it. Nearest to the guest are 3 Zr at 2.17 to 2.27 Å and 5 O at 2.48 to 2.63 Å."}, "D": {"r2SCAN_energy_eV": 1.09, "is": "F on a site of O, with a displaced O atom 2.6 Å from it. Nearest to the guest are 3 Zr at 2.15 to 2.29 Å and 3 O at 2.47 to 2.65 Å."}, "E": {"r2SCAN_energy_eV": 1.27, "is": "F on a site of O, with a displaced O atom 2.6 Å from it. Nearest to the guest are 4 Zr at 2.24 to 2.42 Å and 6 O at 2.60 to 2.72 Å."}}, "hops": [{"hop": 1, "between": ["A", "A"], "largest_moves": "F by 4.0 Å", "r2SCAN_energies_along_it_eV": [0.0, 0.25, 0.93, 1.45, 1.31, 1.25, 1.08, 0.35, 0.0], "is_the_highest": true}], "a_sequence_of_hops_that_repeats": [1], "at_the_highest_saddle": "Nearest to the guest are 3 Zr at 2.21 to 2.41 Å, 5 O at 2.23 to 2.45 Å and 1 O at 2.69 Å."}, "r2SCAN_as_relaxed_by_sites_in_the_supercell_eV": {"96": 1.39, "240": 1.45, "96, for the larger cell's form and saddle": 1.38}, "structures": {"about": "The cells are the host's r²SCAN ones. The atoms are those within 4.5 Å of the guest, in Å from it, as r²SCAN relaxed them. The saddle needn't lie beside the lowest form.", "space_group": "P2_1/c (14)", "conventional_cell_ang": [[5.154, 0.0, 0.0], [0.0, 5.226, 0.0], [-0.872, 0.0, 5.259]], "supercell_ang": [[-3.41, 10.451, -10.518], [3.41, 10.451, 10.518], [14.59, 0.0, 5.259]], "lowest_form": ["F 0.00 0.00 0.00", "Zr -1.02 0.03 1.92", "O 0.84 1.14 -1.78", "Zr -0.56 2.14 -0.62", "O -0.01 1.82 1.50", "O -1.81 -1.52 0.58", "Zr 2.16 -0.35 -1.09", "O 1.21 -2.09 -0.45", "O -2.26 1.10 0.33", "O 0.69 -1.08 2.27", "O -1.28 -1.53 -2.06", "Zr -2.86 -0.42 -1.06", "O -1.74 1.12 -2.29", "O 2.90 1.11 0.33", "Zr -0.63 -3.02 -0.66", "Zr -0.19 0.10 -3.34", "O 1.47 -1.07 -2.97", "O 1.08 3.35 -0.29", "Zr 1.86 -2.60 1.54", "Zr 1.83 2.69 1.60", "O 3.42 -1.44 0.58", "O 0.10 -3.66 1.27", "O -0.33 0.63 3.92", "O 2.50 1.16 2.97", "O -2.64 1.15 2.95", "O -2.16 -1.54 3.18", "O -1.74 3.80 0.56", "O 3.44 1.16 -2.32", "O -1.29 3.65 -2.05", "Zr 1.41 -0.42 4.19", "Zr -3.28 2.64 1.54", "Zr -3.33 -2.60 1.55"], "highest_saddle": ["F 0.00 0.00 0.00", "Zr 0.46 -0.80 -2.01", "O -1.49 1.58 -0.50", "Zr -2.27 -0.19 0.20", "O 1.48 -1.79 -0.30", "Zr 0.01 2.31 0.70", "O -1.14 -1.85 -1.04", "O 1.81 1.30 0.97", "O -1.17 0.84 1.99", "O 2.10 0.42 -1.64", "O -1.59 -1.73 1.62", "Zr 2.88 -0.30 0.21", "Zr 0.01 -2.85 0.62", "O 0.79 -2.11 2.47", "O -0.29 0.81 -3.24", "Zr -0.47 -0.68 3.27", "O -2.98 0.29 -1.83", "Zr -1.90 2.06 -2.41", "O 1.26 0.42 3.58", "O -3.58 1.15 1.05", "O 1.66 -2.15 -2.84", "O 1.13 3.86 -0.07", "O 0.73 3.00 2.60", "O -0.72 -1.76 -3.65", "O -1.23 3.76 -1.19", "O -1.58 3.50 1.62", "O -4.00 -1.34 -0.09", "Zr 2.48 1.91 2.88", "O 3.57 -1.75 1.63", "O 1.60 3.04 -2.69", "Zr -2.73 1.92 2.88", "O -0.69 -4.37 -0.76", "Zr -1.84 -3.32 -2.41"]}, "notes_on_the_results": {"doubts": ["The lowest form's or the saddle's largest moves, in the smaller cell and then in HSE06, add up to over 0.8 Å, so HSE06's value is less sure."]}, "warnings_in_any_run_including_those_set_aside": {"cutoff_below_recommended": "The cutoff of 420 eV is below the recommended 500 eV.", "changed_orbitals": "An atom's p, d or f electrons moved to other orbitals or atoms between two SCF runs.", "neb_end_point": "The last end point is at least 0.145 eV higher than another geometry on the same side of the energy maximum, so the barrier from this end point is underestimated.", "lost_moment": "An atom or the cell lost its initial magnetic moment."}, "run_times": ["a first look at one charge, with several r²SCAN relaxations side by side, in our DFT code (97 atoms): 622 s on 16 vCPUs (Intel Xeon).", "a stretch of the search, which is many r²SCAN relaxations and elastic bands, in our DFT code, 4 runs (97 to 241 atoms): 1,874 to 6,227 s each on 16 vCPUs (AMD EPYC).", "r²SCAN single point, in our DFT code, 2 runs (97 atoms): 21 to 24 s each on 16 vCPUs (AMD EPYC).", "r²SCAN single point, at the higher cutoff and on the finer mesh, in our DFT code, 3 runs (241 atoms): 70 to 73 s each on 16 vCPUs (AMD EPYC).", "relaxations in r²SCAN and then in HSE06, in our DFT code (97 atoms): 109 s on 16 vCPUs (AMD EPYC).", "elastic bands in r²SCAN and then in HSE06, with their ends' relaxations, in our DFT code, 2 runs (97 atoms): 580 to 598 s each on 16 vCPUs (AMD EPYC).", "HSE06 single point, in our DFT code (97 atoms): 45 s on 16 vCPUs (AMD EPYC).", "r²SCAN single points that test a closed shell against spin-polarised states, in our DFT code, 3 runs (97 to 241 atoms): 55 to 202 s each on 16 vCPUs (AMD EPYC)."]}